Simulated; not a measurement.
{"formula": "CdBeS2", "space_group": "Pna2_1", "property": "second-order optical susceptibility", "method": {"name": "r²SCAN perturbation theory to third order, for the electrons at low frequency with the ions held", "program": "The DFT code, with our own scripts for the figures over directions", "known_error": "In our tests on 17 crystals with gaps over 1.5 eV in r²SCAN, a main entry was typically 15% from the one measured with infrared light and at worst 3 times it, in NaNO₂, and small entries were far rougher."}, "notes": ["The response has local fields but no excitons, and keeps r²SCAN's own gap, which is about 3.0 eV on its k-mesh, though a mesh can miss the band edges.", "d is half of χ⁽²⁾, in Voigt's notation with x, y and z along a, b and c. Symmetry, and Kleinman's at low frequency, gives the entries that aren't listed, and all change sign in the inverted crystal.", "A powder's d is Kurtz and Perry's root mean square over orientations, which ignores phase matching. The largest d is a size, without its sign.", "The remaining notes are on the crystal's structure and ground state.", "The gap in r²SCAN is typically 20 to 30% too narrow, by our tests."], "values": {"powder_d_pm_per_V": 5.68, "largest_d_with_pump_and_harmonic_polarised_alike_pm_per_V": 11.7, "light_polarised_for_that_d": "along c", "d_pm_per_V": {"d33": -11.7, "d32": 5.89, "d31": 2.95}, "refractive_indices_for_light_polarised": {"along a": 2.267, "along b": 2.325, "along c": 2.322}, "miller_ratio_pm_per_V": 0.071}, "structure": {"cell": {"a": 6.443, "b": 7.657, "c": 6.196}, "sites": [["Cd", "4a", 0.0892, 0.1223, 0], ["Be", "4a", 0.0707, 0.6257, 0.0008], ["S", "4a", 0.0502, 0.596, 0.6592], ["S", "4a", 0.1111, 0.1543, 0.5927]], "relaxed_in": "r²SCAN", "starting_structure": "a calculated one from the Alexandria database"}, "ground_state": {"method": "r²SCAN", "program": "dft", "energy_above_hull_meV_per_atom": 31, "magnetic_order": "none"}, "notes_on_the_results": {"notes": ["Miller's ratio is the powder's d over the cube of the mean linear susceptibility. The run bounds its own numerical error at 0.01 pm/V in an entry of d."]}, "run_times": {"this_property": ["r²SCAN DFPT Raman tensors and χ⁽²⁾ with their ground state (16 atoms, 18 k-points, 4×4×4 k-mesh for the density and further k-points of its own for the field's response): 10 s on one H100 GPU."]}}